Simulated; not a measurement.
{"material": "amorphous SiO₂/largely crystalline HfO₂ with an oxide layer of 50% Al and 50% Eu", "family": "dipole layers between amorphous silica and largely crystalline hafnia", "design": {"dopant": "Eu", "codopant": "Al", "share": 50}, "added_cations_1e14_per_cm2": {"Al": 3.63, "Eu": 3.63}, "method": "Learned potentials made this structure. NEP89 quenched the two films, and PET-MAD relaxed them, and then, with every mass set to 25 u, melted the middle of the stack at 5000 K, held it at 3200 K for 4.5 ps, cooled it to 1400 K in 9 ps and then to 100 K, and relaxed it. r²SCAN in VASP at 420 eV (PAW, Γ point, dipole correction) then relaxed it for up to 12 steps, towards 0.12 eV/Å. Atoms tagged 0 stayed where the potentials put them, and those tagged 2 moved as one body. A threshold shift is the vacuum step of a blank, which is the same stack with a layer of HfO₂, less this stack's. The learned potential is poor for open 4f shells, so it melted Y in place of Eu, and only the DFT relaxation tells the two apart. There Eu is trivalent, with its 4f electrons held in the core, so their levels are left out of the gap. Our DFT code has no PAW file of Eu, Gd or Yb with 4f in the core, so VASP calculated these cells. The undoped ones are our DFT code's.", "check_against_measurements": "This method missed its check: for six elements, differences between mean shifts were 0.32 V off, where 0.25 was allowed and predicting no change gives 0.44. That supports a large change's direction, and not its size. The other quantities are unchecked. Measured with Al alone, in other stacks: +40 mV for each 10¹⁴/cm² (Suarez-Segovia et al., IEEE Electron Device Letters), and +0.12 V for 0.56 nm of its oxide (Zheng et al., IEEE Transactions on Electron Devices, 2022). No measured shift was compared for Eu.", "limits": "There is no silicon channel, gate metal or fixed charge, and the layer was put at the interface by hand. The potentials have no explicit long-range electrostatics. PET-MAD's energies favour large dipoles more than r²SCAN's do, so it probably exaggerates differences between layers. The slab's free faces can set its gap. The melt's height is fixed by an assumed volume for each oxide, which the added thickness mostly repeats.", "note": "This is one small glass. Its step scatters from glass to glass by 0.6 to 1.2 V, depending on the layer, so only the mean of many is a prediction. A state's shares are of its weight inside VASP's PAW spheres, and another division would give other shares.", "zero_of_the_shifts": "The blank only adds HfO₂ to HfO₂, which should shift nothing, yet its vacuum step lies 0.26 ± 0.05 V from that of the stack with no layer, for an unknown cause. So the zero of these shifts is unsure by about that much, and those from the blank were mostly more negative than the measured ones. This layer's mean shift is negative from the blank and positive from the stack with no layer, so the calculation doesn't show which way it moves a threshold.", "threshold_shift_of_all_cells_V": {"mean": -0.202, "standard_error": 0.072, "cells": 128, "mean_from_the_stack_with_no_layer": 0.062}, "r2SCAN": {"vacuum_step_hafnia_less_silica_eV": -1.671, "slab_gap_eV": 4.385, "highest_filled_state_shares": {"O": 0.93, "Si": 0.0, "Hf": 0.02, "Eu": 0.04, "Al": 0.01}, "lowest_empty_state_shares": {"O": 0.15, "Si": 0.0, "Hf": 0.79, "Eu": 0.05, "Al": 0.0}, "threshold_shift_V": -0.032, "largest_force_left_eV_per_angstrom": 0.077, "dopants": {"Al": {"effective_coordination_number": 3.69, "oxygen_bond_angstrom": 1.755, "share_of_its_oxygens_on_Si": 0.64, "share_of_its_oxygens_on_Hf": 0.21}, "Eu": {"effective_coordination_number": 5.92, "oxygen_bond_angstrom": 2.363, "share_of_its_oxygens_on_Si": 0.43, "share_of_its_oxygens_on_Hf": 0.67}}, "Si_O_Si_bridges": 40, "oxygens_on_one_Si": 16, "O_O_bonds": 0}, "structure_from_the_learned_potentials": {"cell_angstrom": [10.5, 10.5, 29.0], "elements": "O O O O O Si Si Si Si O Si Si O O O O O O O O Si Si O O Si Si O O O O Si O O Si Si O O Si O O Si Si Si Si O Si O O O O O O Si Si O O O Si O O O O O Si O O O O O Si O O Hf O Hf Hf Hf Hf O O O O O O O O O O O Hf O O O O O O O O O O O O O O Hf Hf Hf O O O O O Hf Hf Hf O O O O O Hf Hf Hf Hf Hf Hf O Hf O Hf Hf O O O O O Hf Hf O O Hf O O O Eu O Eu Al Al O O O Eu O O O Al O O O Eu O O Al", "tags": "01101001111001001110010101100011110000111111101110000111000000000011100122111121112121122122212112121221121221212121121212212222112211112122211211111111111111111111", "positions_angstrom": [[1.5, 6.109, 8.751], [0.959, 3.109, 11.558], [0.301, 9.96, 11.566], [9.453, 1.032, 5.424], [2.132, 7.997, 12.002], [4.208, 8.184, 6.43], [9.647, 2.476, 6.219], [1.39, 1.363, 16.214], [0.604, 8.38, 11.59], [5.767, 0.789, 11.064], [8.077, 4.795, 9.712], [3.072, 6.487, 8.618], [7.533, 4.379, 8.121], [9.525, 4.235, 13.012], [8.498, 3.562, 5.806], [2.8, 2.696, 7.744], [2.201, 1.447, 10.034], [3.768, 2.465, 11.855], [4.57, 0.286, 13.242], [9.347, 2.106, 7.782], [7.524, 4.675, 6.534], [9.81, 3.208, 11.808], [7.769, 8.031, 7.863], [6.119, 2.309, 13.265], [6.704, 9.218, 7.893], [0.048, 6.715, 9.049], [7.271, 7.589, 12.921], [3.265, 4.152, 5.659], [8.193, 6.123, 6.15], [9.105, 8.671, 5.623], [2.175, 1.99, 11.581], [9.403, 1.683, 12.231], [9.066, 0.487, 9.933], [8.648, 8.412, 13.153], [9.963, 10.041, 5.936], [0.976, 9.902, 5.416], [5.645, 8.907, 6.708], [2.952, 1.328, 8.608], [8.353, 9.801, 12.315], [1.956, 0.929, 12.768], [5.104, 5.406, 14.931], [3.604, 7.922, 11.27], [9.392, 0.26, 11.498], [5.06, 1.555, 12.318], [0.562, 0.011, 16.107], [2.338, 2.895, 6.187], [10.027, 7.714, 12.619], [3.604, 6.779, 10.123], [6.969, 5.52, 10.688], [3.351, 7.867, 7.783], [0.69, 3.065, 6.055], [9.98, 10.101, 7.558], [4.397, 5.188, 6.297], [5.03, 10.288, 10.015], [5.989, 9.177, 9.354], [5.819, 5.325, 13.503], [5.934, 4.643, 6.094], [2.359, 10.478, 6.031], [3.961, 5.355, 7.866], [3.424, 9.337, 5.61], [2.252, 0.192, 7.664], [2.692, 1.472, 5.437], [4.458, 0.77, 8.872], [8.807, 7.499, 6.756], [10.143, 7.243, 7.619], [4.354, 6.725, 5.682], [0.286, 7.894, 10.101], [9.366, 5.772, 9.54], [8.821, 3.56, 10.527], [9.003, 0.622, 8.34], [7.481, 0.161, 7.91], [3.838, 9.435, 10.715], [3.964, 5.023, 23.155], [5.114, 3.272, 23.58], [3.03, 8.588, 19.435], [3.047, 1.578, 19.452], [0.346, 6.689, 18.217], [8.11, 8.483, 19.395], [10.364, 3.282, 23.584], [1.553, 10.272, 19.885], [1.592, 6.704, 19.884], [1.564, 3.227, 19.84], [2.672, 3.28, 23.53], [4.295, 4.995, 17.83], [5.435, 5.024, 21.766], [1.75, 1.321, 17.867], [9.692, 4.992, 17.956], [5.434, 8.525, 21.763], [10.361, 10.281, 23.579], [5.59, 6.796, 18.082], [7.919, 10.279, 23.529], [7.961, 8.529, 21.572], [5.435, 1.527, 21.761], [6.107, 0.199, 15.558], [2.669, 10.277, 23.526], [6.798, 6.792, 19.888], [8.2, 3.069, 15.251], [2.713, 1.532, 21.571], [9.312, 10.118, 19.566], [2.712, 8.531, 21.567], [9.282, 3.28, 19.741], [5.111, 10.276, 23.576], [5.109, 6.774, 23.578], [4.146, 6.813, 19.613], [0.216, 3.279, 18.283], [1.3, 10.282, 22.053], [8.188, 1.494, 19.421], [7.962, 5.028, 21.574], [10.36, 6.778, 23.58], [5.34, 3.855, 15.662], [7.917, 6.782, 23.529], [1.624, 8.479, 17.988], [6.553, 3.276, 22.054], [5.616, 3.409, 18.354], [1.303, 3.282, 22.055], [9.348, 6.824, 19.654], [4.141, 3.338, 19.831], [7.964, 1.531, 21.573], [6.837, 10.336, 19.802], [7.921, 3.279, 23.531], [8.234, 5.065, 19.476], [3.962, 8.525, 23.152], [9.212, 8.529, 23.157], [3.013, 5.078, 19.508], [6.549, 6.776, 22.055], [9.215, 5.028, 23.158], [2.668, 6.781, 23.522], [3.967, 1.525, 23.154], [2.743, 1.427, 15.316], [6.517, 2.188, 15.189], [6.55, 10.277, 22.054], [0.184, 8.531, 21.767], [6.876, 1.824, 17.776], [4.211, 2.064, 17.668], [0.869, 2.921, 16.207], [9.718, 1.5, 18.03], [9.216, 1.531, 23.158], [0.276, 10.142, 18.181], [0.185, 1.534, 21.767], [2.713, 5.026, 21.569], [1.298, 6.78, 22.051], [6.799, 8.434, 17.858], [4.175, 8.351, 17.607], [0.183, 5.03, 21.765], [5.596, 8.957, 14.206], [1.75, 4.95, 17.87], [3.039, 3.759, 16.3], [2.969, 0.233, 13.99], [6.276, 6.332, 12.125], [3.44, 5.477, 15.022], [4.835, 7.526, 12.257], [9.511, 8.316, 17.577], [5.624, 10.354, 17.79], [0.651, 6.983, 16.125], [4.081, 10.345, 19.408], [3.355, 9.117, 14.662], [8.893, 4.502, 14.582], [6.824, 3.266, 19.955], [5.455, 6.792, 15.775], [6.846, 5.072, 17.993], [2.75, 7.576, 15.987], [8.757, 6.008, 15.321], [8.764, 8.707, 14.73], [9.462, 7.521, 15.819]]}, "structure_after_r2SCAN": {"cell_angstrom": [10.5, 10.5, 29.0], "elements": "O O O O O Si Si Si Si O Si Si O O O O O O O O Si Si O O Si Si O O O O Si O O Si Si O O Si O O Si Si Si Si O Si O O O O O O Si Si O O O Si O O O O O Si O O O O O Si O O Hf O Hf Hf Hf Hf O O O O O O O O O O O Hf O O O O O O O O O O O O O O Hf Hf Hf O O O O O Hf Hf Hf O O O O O Hf Hf Hf Hf Hf Hf O Hf O Hf Hf O O O O O Hf Hf O O Hf O O O Eu O Eu Al Al O O O Eu O O O Al O O O Eu O O Al", "tags": "01101001111001001110010101100011110000111111101110000111000000000011100122111121112121122122212112121221121221212121121212212222112211112122211211111111111111111111", "positions_angstrom": [[1.5, 6.109, 8.751], [1.006, 3.123, 11.556], [0.311, 9.955, 11.53], [9.453, 1.032, 5.424], [2.135, 7.983, 11.981], [4.208, 8.184, 6.43], [9.647, 2.476, 6.219], [1.247, 1.239, 15.957], [0.612, 8.38, 11.575], [5.799, 0.792, 11.025], [8.1, 4.743, 9.676], [3.072, 6.487, 8.618], [7.533, 4.379, 8.121], [9.545, 4.281, 12.912], [8.498, 3.562, 5.806], [2.8, 2.696, 7.744], [2.198, 1.449, 10.02], [3.792, 2.45, 11.859], [4.596, 0.227, 13.164], [9.347, 2.106, 7.782], [7.524, 4.675, 6.534], [9.852, 3.208, 11.756], [7.769, 8.031, 7.863], [6.139, 2.272, 13.252], [6.704, 9.218, 7.893], [0.044, 6.698, 9.042], [7.29, 7.548, 12.662], [3.265, 4.152, 5.659], [8.193, 6.123, 6.15], [9.105, 8.671, 5.623], [2.204, 1.987, 11.557], [9.461, 1.69, 12.225], [9.086, 0.519, 9.923], [8.603, 8.407, 13.017], [9.963, 10.041, 5.936], [0.976, 9.902, 5.416], [5.645, 8.907, 6.708], [2.952, 1.328, 8.608], [8.347, 9.816, 12.231], [1.966, 0.88, 12.688], [5.136, 5.271, 14.771], [3.613, 7.891, 11.266], [9.418, 0.278, 11.472], [5.092, 1.525, 12.298], [0.424, -0.116, 15.852], [2.338, 2.895, 6.187], [10.055, 7.757, 12.659], [3.611, 6.76, 10.114], [6.96, 5.43, 10.619], [3.351, 7.867, 7.783], [0.69, 3.065, 6.055], [9.98, 10.101, 7.558], [4.397, 5.188, 6.297], [5.04, 10.282, 10.007], [5.992, 9.162, 9.35], [5.956, 5.225, 13.403], [5.934, 4.643, 6.094], [2.359, 10.478, 6.031], [3.961, 5.355, 7.866], [3.424, 9.337, 5.61], [2.252, 0.192, 7.664], [2.692, 1.472, 5.437], [4.458, 0.77, 8.872], [8.807, 7.499, 6.756], [10.143, 7.243, 7.619], [4.354, 6.725, 5.682], [0.242, 7.863, 10.115], [9.376, 5.736, 9.518], [8.869, 3.509, 10.466], [9.003, 0.622, 8.34], [7.481, 0.161, 7.91], [3.874, 9.407, 10.732], [3.846, 4.923, 22.842], [4.996, 3.172, 23.267], [2.891, 8.484, 19.157], [2.916, 1.496, 19.168], [0.219, 6.574, 17.936], [8.003, 8.381, 19.111], [10.246, 3.181, 23.271], [1.396, 10.16, 19.6], [1.459, 6.591, 19.59], [1.433, 3.132, 19.534], [2.554, 3.179, 23.218], [4.167, 4.928, 17.565], [5.316, 4.923, 21.453], [1.599, 1.222, 17.611], [9.568, 4.884, 17.681], [5.315, 8.424, 21.45], [10.242, 10.18, 23.266], [5.471, 6.704, 17.857], [7.8, 10.179, 23.216], [7.842, 8.428, 21.259], [5.317, 1.426, 21.448], [6.159, 0.127, 15.385], [2.551, 10.176, 23.213], [6.686, 6.703, 19.616], [8.264, 3.038, 15.131], [2.595, 1.431, 21.258], [9.171, 10.031, 19.285], [2.593, 8.43, 21.254], [9.159, 3.176, 19.438], [4.993, 10.175, 23.263], [4.99, 6.673, 23.266], [4.009, 6.712, 19.363], [0.082, 3.17, 17.983], [1.181, 10.181, 21.74], [8.067, 1.409, 19.124], [7.844, 4.927, 21.261], [10.242, 6.677, 23.267], [5.367, 3.754, 15.562], [7.799, 6.682, 23.216], [1.49, 8.366, 17.72], [6.434, 3.175, 21.741], [5.481, 3.345, 18.076], [1.184, 3.182, 21.742], [9.225, 6.72, 19.357], [4.006, 3.263, 19.54], [7.846, 1.43, 21.26], [6.714, 10.266, 19.509], [7.803, 3.179, 23.218], [8.123, 4.962, 19.186], [3.843, 8.424, 22.839], [9.094, 8.428, 22.844], [2.881, 4.989, 19.21], [6.43, 6.675, 21.742], [9.097, 4.927, 22.845], [2.549, 6.68, 23.209], [3.849, 1.425, 22.842], [2.669, 1.295, 15.172], [6.615, 2.102, 15.164], [6.432, 10.176, 21.741], [0.065, 8.43, 21.454], [6.79, 1.816, 17.447], [4.11, 1.935, 17.444], [0.717, 2.791, 15.926], [9.587, 1.391, 17.757], [9.097, 1.43, 22.845], [0.144, 10.031, 17.923], [0.067, 1.434, 21.455], [2.594, 4.925, 21.256], [1.179, 6.679, 21.738], [6.696, 8.31, 17.591], [4.062, 8.249, 17.382], [0.065, 4.929, 21.452], [5.704, 8.825, 14.13], [1.623, 4.857, 17.565], [2.932, 3.612, 15.978], [2.992, 0.128, 13.856], [6.277, 6.255, 12.014], [3.474, 5.319, 14.706], [4.822, 7.414, 12.239], [9.39, 8.239, 17.348], [5.467, 10.254, 17.545], [0.481, 6.9, 15.864], [3.9, 10.25, 19.18], [3.348, 9.028, 14.516], [8.793, 4.51, 14.425], [6.701, 3.158, 19.656], [5.395, 6.67, 15.622], [6.718, 4.99, 17.754], [2.661, 7.407, 15.712], [8.544, 6.004, 15.152], [8.506, 8.68, 14.606], [9.3, 7.486, 15.626]]}, "run_times": ["melt and quench of 2 cells with the learned potential PET-MAD, 64 runs (164 atoms): 2,429 to 6,359 s each on 4 vCPUs (AMD EPYC, Intel Xeon).", "r²SCAN relaxation in VASP, 128 runs (164 atoms): 1,006 to 4,947 s each on 16 vCPUs (AMD EPYC, Intel Xeon).", "HSE06 single point in VASP, 4 runs (164 atoms): 1,212 to 1,855 s each on 16 vCPUs (AMD EPYC)."]}